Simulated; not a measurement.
{"formula": "Sr2Au3Ga4Si2", "space_group": "Cmmm", "property": "orbital make-up of the electronic states", "method": {"name": "r²SCAN, with Löwdin's projections of the states", "program": "our DFT code", "known_error": "In our tests on 61 crystals, our DFT code and VASP agreed within 0.05 eV on a centre and 1 point on a share nine times in ten, but another choice of orbitals often changes a share by 10 to 60% of itself, and typically moves a centre by 0.1 eV, or by 0.3 for an early metal's d and 0.7 for a metal's p."}, "notes": ["Our DFT code projects the states on free atoms' orbitals, made orthogonal by Löwdin's method, and our own script averages over energy, so counts and shares are approximate.", "A shell's centre is the mean energy of the middle 80% of its filled states, over all its element's atoms, and its marks are the means around their 10% and 90% points. Its count includes its share of the bonds, so a formally empty shell has one too.", "Energies are from the Fermi level, and states are counted down to −12 eV, or −17 for Ga 4s, Ga 4p and Si 3p. A shell may have gaps between its marks, so its centre is a mean and needn't be a level. Weight in a distant band can pull a mark far out, and the centre too.", "Densities of states are of both spins, and are converged to about 5%, except beside narrow peaks and in dips. Those at the Fermi level are averaged over about 0.1 eV, so beside a steep edge they take in its tail.", "The rest of the states lies in shells that aren't named, such as most elements' outer s, or in no orbital, as between the atoms. Most metals' empty p shells aren't projected on, so their neighbours' counts and shares take in part of that weight.", "The empty d shell of Sr is projected on for the shares, and not for the counts.", "The d shell of Sr is wide enough to take in part of the neighbours' states, so its weight at the Fermi level can be too high.", "These states are calculated without spin–orbit coupling, which would split Au 5d."], "values": {"filled_shells": {"Au 5d": {"electrons_per_atom": 9.5, "centre_eV": -5.47, "lower_mark_eV": -6.7, "upper_mark_eV": -4.1}, "Ga 4s": {"electrons_per_atom": 1.3, "centre_eV": -6.24, "lower_mark_eV": -9.5, "upper_mark_eV": -1.5}, "Ga 4p": {"electrons_per_atom": 2.2, "centre_eV": -3.59, "lower_mark_eV": -8.1, "upper_mark_eV": -0.6}, "Si 3p": {"electrons_per_atom": 3.3, "centre_eV": -3.05, "lower_mark_eV": -6.9, "upper_mark_eV": -0.7}}, "states_at_the_fermi_level_per_eV_per_atom": 0.33, "mean_states_per_eV_per_atom_in_ranges_from_the_fermi_level": {"−1.5 to 0 eV": 0.39, "−0.3 to 0 eV": 0.33, "0 to 0.3 eV": 0.34, "0 to 1.5 eV": 0.3}, "shares_at_the_fermi_level_percent": {"Ga 4p": 36, "Sr 4d": 20, "Si 3p": 19, "Au 5d": 6, "Ga 4s": 6, "the rest": 12}, "states_at_the_fermi_level_per_eV_per_atom_of_its_element": {"Sr 4d": 0.36, "Au 5d": 0.079, "Ga 4s": 0.055, "Ga 4p": 0.33, "Si 3p": 0.35}}, "structure": {"cell": {"a": 4.244, "b": 24.299, "c": 4.475}, "sites": [["Sr", "4i", 0, 0.1733, 0], ["Au", "2a", 0, 0, 0], ["Au", "4j", 0, 0.3765, 0.5], ["Ga", "4i", 0, 0.4376, 0], ["Ga", "4j", 0, 0.0591, 0.5], ["Si", "4j", 0, 0.2751, 0.5]], "relaxed_in": "r²SCAN", "starting_structure": "a calculated one, made by putting other elements into a structure from the Materials Project or the Crystallography Open Database and relaxing it with the learned potential PET-OMat"}, "ground_state": {"method": "r²SCAN", "program": "our DFT code", "energy_above_hull_meV_per_atom": 27, "magnetic_order": "none"}, "notes_on_the_results": {"notes": ["Within 1.5 eV of the Fermi level the density of states, per eV and atom and averaged over about 0.1 eV, is highest (0.51) at −1.15 eV. Within 1.5 eV of the Fermi level it is lowest (0.23) at +1.05 eV."]}, "run_times": {"this_property": ["Our DFT code, r²SCAN single point with density of states, 2 runs (11 atoms, 648 k-points, 3,840-point k-mesh for the density of states): 72 to 75 s each on 16 vCPUs (AMD EPYC).", "Of these, the runs added for the analysis of the shells (methods run: r²SCAN) used 20 vCPU-minutes.", "Of these, the runs added for the analysis of the Fermi level (methods run: r²SCAN) used 19 vCPU-minutes.", "A calculation may also rest on runs that weren't added for it."]}}